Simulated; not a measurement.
{"material": "amorphous Al₇₉Ba₂₁ oxide", "nominal_atomic_percent": {"Al": 32.99, "Ba": 8.77, "O": 58.25}, "how_its_cells_were_made": "The learned potential PET-MAD-S 1.6 cooled 6 melts of about 102 atoms (starting temperature 3500 to 3900 K) at 76 to 86 K/ps, with its pressure corrected to DFT's, to 45% of their starting temperature, and then to 300 K in a few ps. VASP, in r²SCAN+rVV10 without spin, then relaxed each glass's atoms and volume at 0 K. Springs kept the hot anions from pairing. So fast a quench leaves more disorder than a real glass has, and the composition may really crystallise or unmix.", "cell": "Number 2 of 6. One cell's values scatter about the glass's.", "atoms_in_the_cell": {"Al": 34, "Ba": 9, "O": 60}, "structure": {"method": "A learned potential's quench, last relaxed in r²SCAN+rVV10 by our DFT code.", "cubic_cell_side_angstrom": 11.051, "positions_angstrom": {"Al": [[0.13, 3.11, 4.62], [1.0, 7.78, 4.21], [6.42, 4.66, 1.41], [0.07, 1.56, 1.77], [9.82, 4.18, 2.07], [5.61, 2.32, 3.59], [1.45, 8.96, 9.12], [8.59, 4.64, 10.36], [9.44, 7.99, 3.49], [1.43, 10.04, 6.3], [3.4, 7.4, 2.34], [8.33, 1.37, 2.65], [4.6, 0.47, 6.15], [7.73, 4.46, 7.33], [1.86, 4.98, 3.48], [3.12, 5.99, 6.11], [2.16, 1.39, 7.77], [8.5, 3.12, 5.11], [7.67, 7.87, 9.54], [4.03, 8.58, 5.19], [5.51, 6.8, 7.8], [5.34, 7.0, 0.08], [7.43, 1.33, 7.72], [10.32, 0.93, 6.7], [3.36, 4.76, 0.78], [8.07, 6.68, 1.24], [10.55, 10.88, 3.74], [7.02, 1.9, 10.96], [1.9, 0.67, 10.64], [2.94, 6.69, 9.22], [10.06, 5.67, 5.54], [3.33, 3.21, 5.47], [10.45, 7.88, 8.11], [4.2, 1.66, 1.02]], "Ba": [[0.44, 6.81, 0.74], [0.49, 4.25, 8.5], [9.7, 10.97, 10.36], [2.54, 10.72, 3.01], [7.72, 9.42, 6.16], [6.47, 9.52, 2.34], [4.55, 3.59, 9.05], [6.25, 5.92, 4.38], [4.79, 10.23, 9.67]], "O": [[4.12, 4.73, 5.46], [8.83, 4.4, 8.67], [10.03, 4.65, 0.26], [7.52, 0.8, 1.2], [3.05, 8.45, 8.91], [10.5, 6.69, 4.13], [4.92, 1.11, 2.55], [4.77, 6.64, 9.38], [4.45, 7.97, 3.62], [7.83, 8.04, 4.1], [8.82, 0.31, 7.31], [9.54, 2.37, 1.77], [4.94, 10.06, 5.26], [2.02, 3.42, 4.32], [7.48, 2.79, 6.72], [1.81, 8.07, 2.65], [0.19, 10.99, 5.53], [2.23, 8.88, 5.25], [2.89, 1.25, 9.31], [9.98, 6.87, 6.84], [0.55, 9.26, 7.6], [3.07, 5.63, 2.31], [0.4, 1.61, 3.54], [5.33, 1.68, 10.75], [2.8, 2.83, 7.08], [9.93, 2.24, 5.69], [2.84, 0.08, 6.71], [4.56, 1.94, 5.08], [8.41, 4.9, 5.74], [5.83, 0.58, 7.39], [0.44, 1.36, 7.92], [7.36, 2.23, 3.95], [10.75, 9.09, 4.01], [6.2, 5.24, 7.51], [0.22, 4.46, 5.88], [2.47, 5.51, 10.48], [6.75, 7.97, 8.03], [7.26, 3.67, 0.08], [11.03, 10.85, 1.98], [9.19, 7.89, 1.73], [2.02, 6.33, 4.73], [4.45, 7.29, 6.36], [6.53, 8.46, 10.75], [1.12, 10.21, 10.21], [6.36, 6.65, 1.62], [5.03, 5.12, 0.33], [0.5, 4.7, 2.43], [7.7, 1.46, 9.43], [3.23, 3.07, 0.91], [8.8, 0.0, 3.64], [2.64, 5.77, 7.75], [0.65, 7.36, 9.28], [0.65, 1.73, 0.16], [5.65, 3.87, 2.77], [4.01, 7.9, 0.8], [8.19, 5.1, 2.05], [8.03, 6.36, 10.5], [9.19, 8.61, 9.09], [9.65, 3.8, 3.86], [3.19, 0.24, 0.71]]}}, "density": {"method": "The volume that VASP's r²SCAN+rVV10 gave after the learned potential's quench.", "known_error": "It was 4% from the measured density (root mean square) in 45 oxide glasses and dense films.", "g_per_cm3": 3.83}, "thermal_conductivity": {"method": "Calculated by the harmonic theory of Allen and Feldman, in r²SCAN+rVV10 without spin, by our plane-wave PAW DFT code. That relaxed the cell's atoms again at its volume, to 0.003 eV/Å, and found its force constants by perturbation theory, at 500 eV and Γ. They were interpolated to 4×4×4 wavevectors, with the long-ranged forces of the Born charges. A mode's diffusivity sums its couplings to the others by the heat flux, and we gave that sum's delta function a Gaussian's standard deviation of 1.3 meV, which is four spacings of the lower half of the modes. The modes have Bose–Einstein statistics, and the structure is frozen at every temperature. Anharmonicity, the long free paths of sound waves, any electrons' heat and a film's interfaces are left out.", "known_error": "It usually reads low, and it failed its check on films. For about 55 bulk oxide glasses at room temperature, it gave a median 0.8 of the measured value, and 0.65 to 1.1 for eight in ten. About a quarter of those were measured as diffusivities, which we multiplied by our own heat capacities. For 19 oxide and nitride films the median was 0.8 too, but that range was 0.5 to 1.6, and it predicted the changes between one laboratory's films no better than assuming none. In–Zn and In–Ga–Zn oxides read 0.45 to 0.75, and no oxide of Hf or Zr could be checked. Other temperatures are nearly unchecked, and the cold values can be much lower still, as Si₃N₄'s was at 100 K.", "cautions": ["Some of these results are doubtful; see the notes after them."], "at_300_k_w_per_m_k": 0.935, "along_x_y_and_z_at_300_k_w_per_m_k": [0.977, 0.807, 1.02], "by_temperature_w_per_m_k": {"100 K": 0.411, "150 K": 0.608, "200 K": 0.753, "250 K": 0.858, "300 K": 0.935, "400 K": 1.03, "500 K": 1.09, "600 K": 1.13}, "notes_on_the_results": {"cautions": ["In this cell, some interpolated modes away from Γ are imaginary, and are left out."]}}, "dielectric_response": {"method": "Perturbation theory in r²SCAN+rVV10 by our DFT code, on a shifted 2×2×2 mesh, with the ions' part from the harmonic modes at Γ. One soft mode can dominate that part in a cell.", "known_error": "These weren't themselves checked against measurements. In 356 oxide cells both constants were a median 2% above those of a method in VASP, whose static constant erred by about 25% against measured oxides. That one was 1.6 to 1.8 times too high for five of nine films with much La or Zr, and only 0.4 to 0.6 of the four highest measured constants, those of Nb₂O₅, SrTa₂O₆, LaLuO₃ and a bismuth borate.", "electronic_dielectric_constant": 2.92, "static_dielectric_constant": 12.6, "mean_born_charges_e": {"Al": 2.61, "Ba": 2.67, "O": -1.88}}, "run_times": ["r²SCAN+rVV10 relaxation, perturbation theory with a field and Allen–Feldman sums in our DFT code (103 atoms): 445 s on 16 vCPUs (AMD EPYC)."]}